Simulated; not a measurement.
{"formula": "KLaMgBr6", "space_group": "P-31c", "property": "electric field gradients and quadrupole couplings", "method": {"name": "r²SCAN+rVV10", "program": "dft", "known_error": "In our tests on 74 crystals, 83 quadrupole couplings of various elements lay typically 10% from the measured ones, and within 25% four times in five, though small ones can be far off."}, "notes": ["The gradients are for atoms at rest. Vzz is the tensor's principal value of largest size. A coupling is the size of eQVzz/h, for the isotope's tabulated quadrupole moment Q (Stone, IAEA, INDC(NDS)-0833, 2021).", "The remaining notes are on the crystal's structure and ground state.", "The gap of a halide in r²SCAN+rVV10 is typically 25 to 35% too narrow, by our tests."], "values": {"sites": {"K": {"Vzz_1e21_V_per_m2": -0.038, "asymmetry": 0.0, "isotope": "39K", "quadrupole_coupling_size_MHz": 0.055, "highest_NQR_line_MHz": 0.028}, "La": {"Vzz_1e21_V_per_m2": 3.89, "asymmetry": 0.0, "isotope": "139La", "quadrupole_coupling_size_MHz": 19.4, "highest_NQR_line_MHz": 4.15}, "Mg": {"Vzz_1e21_V_per_m2": -0.129, "asymmetry": 0.0, "isotope": "25Mg", "quadrupole_coupling_size_MHz": 0.62, "highest_NQR_line_MHz": 0.186}, "Br": {"Vzz_1e21_V_per_m2": -9.0, "asymmetry": 0.64, "Vzz_axis": "at 88° to its shortest bond (to Mg)", "isotope": "79Br", "quadrupole_coupling_size_MHz": 67.2, "highest_NQR_line_MHz": 35.8}}}, "structure": {"cell": {"a": 7.294, "c": 13.582}, "sites": [["K", "2b", 0, 0, 0], ["La", "2c", "1/3", "2/3", 0.25], ["Mg", "2d", "2/3", "1/3", 0.25], ["Br", "12i", 0.0272, 0.3798, 0.6331]], "relaxed_in": "r²SCAN+rVV10", "starting_structure": "a calculated one from the Alexandria database"}, "ground_state": {"method": "r²SCAN+rVV10", "program": "dft", "energy_above_hull_meV_per_atom": 68, "magnetic_order": "none"}, "notes_on_the_results": {"notes": ["By Löwdin's projections, Br's p orbital along the axis of Vzz holds 1.91 electrons, and the two across it 1.83 each on average. These counts move charge from anions to cations, so they compare only between sites with like neighbours, and to about 0.03 electron. In our tests an imbalance of under 0.2 electron followed the gradient poorly."]}, "run_times": {"this_property": ["r²SCAN+rVV10 single point with electric field gradients (18 atoms, 75 k-points): 6 s on 16 vCPUs (AMD EPYC).", "r²SCAN+rVV10 single point (18 atoms, 75 k-points): 12 s on 16 vCPUs (Intel Xeon).", "Together these used 4.8 vCPU-minutes."]}}